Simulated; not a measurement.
{"formula": "CaCu4Zn", "space_group": "F-43m", "property": "relaxed structure and formation energy", "method": {"name": "r²SCAN", "program": "dft", "known_error": "On alloys and other crystals with few anions or none in our tests, it missed measured formation enthalpies by 0.05 eV per atom and volumes by 1.5% on average. Its competing phases and elements may have used any of our builds. Put on one zero, their energies agreed within 0.13 meV per atom in nine of ten, but about one magnetic run in fifty ended in another state."}, "notes": ["A learned potential took the relaxation's first steps, and DFT finished it. No distortion of lower symmetry was looked for, except any that an order of spins or orbitals brings, so the crystal may be unstable against one.", "The hull is built from a list of measured and predicted phases of these elements, in the same method. Most of those were relaxed by a learned potential and then loosely by DFT, which in a few left the potential's cell as it was.", "In our tests the cohesive energies of 22 transition metals missed by 0.4 eV per atom on average, and a compound carries its elements' errors in proportion.", "The states at the Fermi level are averaged over about 0.1 eV.", "The formation energy is relative to fcc Ca, fcc Cu and hcp Zn.", "Our list of phases has no other structure of this formula, so none was compared."], "structure": {"cell": {"a": 7.052}, "sites": [["Ca", "4a", 0, 0, 0], ["Cu", "16e", 0.6239, 0.6239, 0.6239], ["Zn", "4c", 0.25, 0.25, 0.25]], "relaxed_in": "r²SCAN", "before_relaxation": {"source": "a calculated one from the Alexandria database", "space_group": "F-43m", "cell": {"a": 7.151}, "sites": [["Ca", "4a", 0, 0, 0], ["Cu", "16e", 0.624, 0.624, 0.624], ["Zn", "4c", 0.25, 0.25, 0.25]]}}, "values": {"formation_energy_eV_per_atom": -0.096, "energy_above_hull_meV_per_atom": 63, "cohesive_energy_eV_per_atom": 3.28, "band_gap_eV": 0.0, "states_at_fermi_level_per_eV_per_atom": 0.57, "unenhanced_sommerfeld_coefficient_mJ_per_K2_per_mol_of_atoms": 1.35, "density_g_per_cm3": 6.81, "volume_Å3_per_atom": 14.61, "magnetic_order": "none", "dimensions_of_bonding": 3, "is_polar": false, "nearest_neighbours_Å": {"Cu–Cu": 2.47, "Cu–Zn": 2.92, "Ca–Cu": 2.93}, "neighbours": {"Ca": "12 Cu at 2.93 Å and 4 Zn at 3.05 Å", "Cu": "6 Cu (3 at 2.47 and 3 at 2.52 Å), 3 Zn at 2.92 Å and 3 Ca at 2.93 Å [icosahedron]", "Zn": "12 Cu at 2.92 Å and 4 Ca at 3.05 Å"}, "lowest_mixture_of_other_formulas": [{"formula": "Ca2Cu7Zn3", "space_group": "P2/m", "share_of_atoms": 0.667, "formation_energy_eV_per_atom": -0.181, "structure_is_by_analogy": true}, {"formula": "CaCu5", "space_group": "P6/mmm", "share_of_atoms": 0.333, "formation_energy_eV_per_atom": -0.115, "structure_is_from": "the Materials Project"}], "energy_above_that_mixture_meV_per_atom": 63}, "notes_on_the_results": {"notes": ["No lower state came from starting with parallel spins."]}, "run_times": {"relaxation_and_ground_state": ["The learned potential PET-MAD, first guess at the structure, which DFT may not use (6 atoms): 12 s on 4 vCPUs (Intel Xeon).", "r²SCAN single point, 5 runs (6 atoms): from 3 s (7×7×7 k-mesh, light settings) to 5 s (1,024 k-points) on 4 vCPUs (AMD EPYC), summing to 20 s.", "r²SCAN relaxation (6 atoms, 432 k-points, 4 steps): 6 s on 4 vCPUs (AMD EPYC).", "r²SCAN single point with band energies (6 atoms, 8×8×8 k-mesh, bands at 96 k-points): 7 s on 4 vCPUs (AMD EPYC).", "Together these used 3.0 vCPU-minutes."]}}